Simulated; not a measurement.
{"formula": "EuZn2P2", "space_group": "P-3m1", "property": "magnetic ordering temperature, exchange couplings and magnons", "method": {"name": "r²SCAN+U (U = 5.4 eV on Eu) linear response, with a classical Monte Carlo", "program": "The DFT code and UppASD 6.0.2"}, "notes": ["These values belong to the calculated collinear order, which may well not be the real one, and another order would have others.", "The spins are turned slightly, with all the electrons free to relax, and the energy is mapped on E = −Σ J e·e over pairs of unit vectors, so a positive J favours parallel spins.", "The model leaves out anisotropy, which can hold a collinear order against a small gain.", "The Curie–Weiss temperature is much rougher than an ordering temperature, and can have the wrong sign where couplings compete.", "A coupling's neighbours are the number of such pairs that an atom of its first site has, on average.", "The remaining notes are on the crystal's structure and ground state.", "r²SCAN can make the volume of a compound of divalent Eu 5% too small.", "r²SCAN can choose the wrong magnetic order in a metal."], "caution": "Some of these results are doubtful; see the notes after them.", "values": {"curie_temperature_K": null, "mean_field_temperature_K": null, "curie_weiss_temperature_K": 31, "model_keeps_the_order": false, "magnon_bandwidth_meV": null, "mean_spins_with_what_they_induce_μB": {"Eu": 7.0}, "chief_couplings": [{"pair": "Eu–Eu", "distance_Å": 4.06, "neighbours": 6, "J_meV": 1.38}, {"pair": "Eu–Eu", "distance_Å": 8.12, "neighbours": 6, "J_meV": 0.06}, {"pair": "Eu–Eu", "distance_Å": 9.84, "neighbours": 6, "J_meV": -0.23}, {"pair": "Eu–Eu", "distance_Å": 9.84, "neighbours": 6, "J_meV": 0.01}]}, "structure": {"cell": {"a": 4.059, "c": 6.89}, "sites": [["Eu", "1a", 0, 0, 0], ["Zn", "2d", "1/3", "2/3", 0.3666], ["P", "2d", "1/3", "2/3", 0.7306]], "relaxed_in": "r²SCAN", "starting_structure": "a calculated one from the Materials Project"}, "measured": ["The measured magnetic order is antiferromagnetic, in an A-type pattern, at 2 K, by magnetisation measurements, on a single crystal (Berry et al., arXiv:2203.12739, 2022).", "The measured Néel temperature is 23.5 K, by magnetic susceptibility, on a single crystal (Singh et al., arXiv:2307.11924, 2023).", "The measured Weiss temperature is 27.9 K, along c, from the magnetic susceptibility, on a single crystal (Dutra et al., arXiv:2506.07681, 2025).", "The measured Weiss temperature is 28.1 K, in the basal plane, from the magnetic susceptibility, on a single crystal (Dutra et al., arXiv:2506.07681, 2025).", "A real order can be non-collinear, or repeat over a longer distance than any of the few arrangements that are calculated.", "A measured Weiss temperature is the intercept of a fit, and depends on the range that is fitted and on the crystal field as well as on the exchange."], "ground_state": {"method": "r²SCAN", "program": "dft", "energy_above_hull_meV_per_atom": 0, "magnetic_order": "ferromagnetic", "kind_of_order_is_decided_in_this_method": false}, "notes_on_the_results": {"notes": ["Europium's couplings are weak, so they can be sensitive to the PAW data, to the U, and to the orbitals on which that acts, which here are orthogonalised pseudo-atomic ones.", "In this calculation it is an insulator, with a gap of 0.43 eV. That is judged on a k-mesh, between whose points so narrow a gap may close.", "All of one atom's couplings add up to: Eu +7.91 meV. The model fades them out between 7 and 14 Å, and each sum is of the faded ones, though the chief couplings are given whole.", "Cooled in UppASD, the model ends in another collinear order, 0.59 meV per spin below this order. That gain is 13.0% of the cooled state's energy. In that state the Eu–Eu pairs at 6.89 Å that are parallel in this order have a mean cosine of −1.00, and the Eu–Eu pairs at 9.84 Å that are parallel in this order have a mean cosine of −1.00.", "In a classical Monte Carlo (UppASD) the cooled state orders at 24 K, against 35 K in mean field. Since that state isn't the collinear order that was calculated, neither of its temperatures is given as a value. Couplings from small turns may not hold so far from the calculated order, so they suggest only that turning some spins would lower it.", "The response is on a k-mesh of 320 points, with a smearing of 0.05 eV.", "The remaining notes are on the crystal's structure and ground state.", "The magnetic order is undecided, since the lowest states are too close to rank with confidence.", "r²SCAN puts europium's filled 4f states too high, which often closes a gap, and then makes its magnetic order unreliable. In that functional the crystal's electrons nearly fill whole bands, so the real one may well be a semiconductor."]}, "run_times": {"this_property": ["r²SCAN+U single point (5 atoms, 196 k-points, spin-polarised, light settings): 7 s on 4 vCPUs (AMD EPYC).", "r²SCAN+U single point with exchange couplings (5 atoms, 320 k-points, spin-polarised): 7.1 min on 4 vCPUs (Intel Xeon).", "UppASD, classical Heisenberg Monte Carlo temperature scan with the model's ground state (1 spin and 56 couplings per cell, supercells of some thousands of spins): 2.1 min on 2 vCPUs (Intel Xeon).", "Together these used 33 vCPU-minutes."]}}